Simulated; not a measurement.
{"formula": "Zn(N3)2", "space_group": "P2_1/c", "property": "large polarons", "method": {"name": "r²SCAN+rVV10, by Fröhlich's model and Feynman's solution of it, from the band masses, the Born charges and the vibrations at Γ, with the response to a field in r²SCAN", "program": "dft", "known_error": "In our tests on six simple semiconductors and halides, the electrons' coupling lay within 20% of the value that follows from measurements in five (listed by Devreese, arXiv:cond-mat/0004497) and was half of it in CuCl (whose measured phonon we took from memory), and holes, edges of d or f bands and compounds of Pb, Bi or Po weren't tested."}, "notes": ["Masses are in electron masses, at the polar phonons' energy from each band edge, and α is the Fröhlich coupling. The model leaves out short-range forces, which can trap a carrier whatever its α.", "Here k is in the reciprocal vectors of the cell that is given.", "The remaining notes are on the crystal's structure and ground state.", "r²SCAN makes azides too stable beside N₂. So an azide can seem stable though the real one would release energy by giving off N₂.", "The gap in r²SCAN+rVV10 is typically 20 to 30% too narrow, by our tests."], "caution": "Some of these results are doubtful; see the notes after them.", "values": {"electron_frohlich_coupling": null, "electron_polaron_binding_meV": null, "electron_polaron_mass_m_e": null, "hole_frohlich_coupling": 7.79, "hole_polaron_binding_meV": null, "hole_polaron_mass_m_e": null, "mean_longitudinal_polar_phonon_meV": 33}, "structure": {"cell": {"a": 3.433, "b": 16.053, "c": 7.275, "beta": 111.31}, "sites": [["Zn", "4e", 0.0558, 0.0847, 0.1026], ["N", "4e", 0.1604, 0.5378, 0.6741], ["N", "4e", 0.1965, 0.74, 0.6392], ["N", "4e", 0.2962, 0.7016, 0.2324], ["N", "4e", 0.3633, 0.0961, 0.5355], ["N", "4e", 0.3938, 0.6386, 0.3318], ["N", "4e", 0.4065, 0.5677, 0.8233]], "relaxed_in": "r²SCAN+rVV10", "starting_structure": "a calculated one from the Materials Project"}, "ground_state": {"method": "r²SCAN+rVV10", "program": "dft", "energy_above_hull_meV_per_atom": 405, "magnetic_order": "none"}, "notes_on_the_results": {"notes": ["ε∞ is 3.03 and ε₀ is 5.46, and 1/ε∞ − 1/ε₀, as a mean over directions, is 0.146. The longitudinal polar modes that screen most lie between 7 and 89 meV. One mean stands for them only roughly.", "Electrons, at the zone-boundary point k = (0.5, 0, 0): their bands are flat in some direction, so they have no mass, and the model doesn't apply.", "Holes, at a point near k = (0, 0, 0.4): the conductivity mass is 2.1, and α uses ⟨√m⟩² = 5.7, over 2 bands. Summed over the polar modes, α is 7.79, and with a mean phonon of 33 meV the length √(ħ/2mω) is 4.5 Å. The polaron is bound by 309 meV, and its mass is 80. The bands' mixing, which is left out, would make the polaron heavier. By direction and band, the masses run from about 1.4 to 61 or more, so one mass stands for them only roughly. The polaron's binding and mass count as no value, since so strongly coupled a carrier may well trap itself and hop, which a large polaron's model doesn't describe."]}, "run_times": {"this_property": ["r²SCAN+rVV10 finite-difference Γ-point phonons with their ground state (28 atoms, 28 k-points): 9 s on one H100 GPU.", "r²SCAN DFPT permittivity and Born charges with their ground state (28 atoms, 28 k-points, 28-point k-mesh for the density and further k-points of its own for the field's response): 14 s on 16 vCPUs (AMD EPYC).", "r²SCAN+rVV10 single point with band energies, 2 runs (28 atoms, 28 k-points): 18 s (bands at 105 k-points) and 21 s (bands at 197 k-points) on 16 vCPUs (AMD EPYC).", "r²SCAN+rVV10 single point with band energies (28 atoms, 28 k-points, bands at 1 k-point): 12 s on 4 vCPUs (AMD EPYC).", "Together these used 15 vCPU-minutes and 9 s of an H100."]}}